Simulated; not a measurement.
{"formula": "Y2Pd9Sb", "space_group": "P4/mmm", "property": "electric field gradients and quadrupole couplings", "method": {"name": "r²SCAN", "program": "our DFT code", "known_error": "In our tests on 74 crystals, 83 quadrupole couplings of various elements lay typically 10% from the measured ones, and within 25% four times in five, though small ones can be far off."}, "notes": ["The gradients are for atoms at rest. Vzz is the tensor's principal value of largest size. A coupling is the size of eQVzz/h, for the isotope's tabulated quadrupole moment Q (Stone, IAEA, INDC(NDS)-0833, 2021). A site's number counts its element's sites in the structure's order.", "Spin–orbit coupling is left out, which can move the gradients at and beside Sb. In our tests it moved some heavy elements' by next to nothing, and Bi's in Bi₂Se₃ by over half."], "caution": "Some of these results are doubtful; see the notes after them.", "values": {"sites": {"Y": {"Vzz_1e21_V_per_m2": 1.24, "asymmetry": 0.0}, "Pd1": {"Vzz_1e21_V_per_m2": -9.0, "asymmetry": 0.0, "isotope": "105Pd", "quadrupole_coupling_size_MHz": 144, "highest_NQR_line_MHz": 43.1}, "Pd2": {"Vzz_1e21_V_per_m2": -10.6, "asymmetry": 0.14, "isotope": "105Pd", "quadrupole_coupling_size_MHz": 170, "highest_NQR_line_MHz": 50.7}, "Pd3": {"Vzz_1e21_V_per_m2": -10.1, "asymmetry": 0.0, "isotope": "105Pd", "quadrupole_coupling_size_MHz": 160, "highest_NQR_line_MHz": 48.1}, "Pd4": {"Vzz_1e21_V_per_m2": -9.01, "asymmetry": 0.14, "isotope": "105Pd", "quadrupole_coupling_size_MHz": 144, "highest_NQR_line_MHz": 43.0}, "Sb": {"Vzz_1e21_V_per_m2": 0.69, "asymmetry": 0.0, "Vzz_axis": "along c", "isotope": "121Sb", "quadrupole_coupling_size_MHz": 9.04, "highest_NQR_line_MHz": 2.71}}}, "structure": {"cell": {"a": 4.076, "c": 12.163}, "sites": [["Y", "2g", 0, 0, 0.3333], ["Pd", "1c", 0.5, 0.5, 0], ["Pd", "2e", 0, 0.5, 0.5], ["Pd", "2h", 0.5, 0.5, 0.3274], ["Pd", "4i", 0, 0.5, 0.159], ["Sb", "1a", 0, 0, 0]], "relaxed_in": "r²SCAN", "starting_structure": "a calculated one from the Alexandria database"}, "ground_state": {"method": "r²SCAN", "program": "our DFT code", "energy_above_hull_meV_per_atom": 12, "magnetic_order": "none"}, "notes_on_the_results": {"notes": ["At Sb, a coarser mesh of k-points changes the gradient by 5%.", "By Löwdin's projections, Sb's p orbital along the axis of Vzz holds 1.02 electrons, and the two across it 1.03 each on average. These counts move charge from anions to cations, so they compare only between sites with like neighbours, and to about 0.03 electron. In our tests an imbalance of under 0.2 electron followed the gradient poorly.", "The gradient at Pd1, Pd2, Pd3 and Pd4 is what is left of large parts that cancel. In our repeats of gradients over 0.3 × 10²¹ V/m² that passed our other checks, our DFT code's and VASP's sizes differed by over a quarter at 3 of 36 sites of Pd and 12 of 55 of Pt.", "At Y, Pd1, Pd2, Pd3 and Pd4, a coarser mesh of k-points may change the gradient by up to a quarter, or by 0.04 × 10²¹ V/m² where it is small."]}, "run_times": {"this_property": ["Our DFT code, r²SCAN single point with electric field gradients (12 atoms, 968 k-points): 14 s on 16 vCPUs (AMD EPYC).", "Our DFT code, r²SCAN single point with electric field gradients (12 atoms, 432 k-points): 27 s on 4 vCPUs (AMD EPYC).", "Our DFT code, r²SCAN single point (12 atoms, 432 k-points): 31 s on 4 vCPUs (AMD EPYC).", "Together these used 7.6 vCPU-minutes."]}}